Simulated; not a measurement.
{"formula": "MgBr2", "space_group": "P-3m1", "property": "relaxed structure and ground state", "method": {"name": "OFR2", "program": "VASP 6.6.1", "in_general": "The crystal is relaxed with density functional theory in VASP, a plane-wave PAW code, using OFR2, a meta-GGA functional that takes the density's Laplacian in place of the orbitals' kinetic energy, with spin. DFT starts from a learned potential's guess (PET-MAD or PET-OMat) where that lies near the starting structure, and from the starting structure too where the guess goes far. A few collinear magnetic orders are tried wherever a moment survives, and the relaxation keeps the starting symmetry unless such an order lowers it. All this is at 0 K, for perfectly ordered crystals, without zero-point energy, spin–orbit coupling, a Hubbard U or long-range dispersion forces. VASP gives the energies, forces and stresses, and our own optimiser moves the atoms and the cell, with the stress corrected for the finite cutoff. In our tests 14 of 17 magnets with up to four atoms gave a result, for 4 to 38 core-hours each, and most larger ones hadn't after three hours on 16 CPUs. Its stress missed its energy's slope by enough to move the volumes of elemental H, Mn and Fe by 4 to 5%, and its forces on Zr were noisy by up to 0.08 eV/Å. Two elements that it doesn't take here converged in it to energies that seem too low by over 0.1 eV per atom, and a compound could do the same.", "caveats": ["In our tests this functional took one or more elements, which it isn't run on, to energies that seem too low by over 0.1 eV per atom. A compound could do the same."]}, "values": {"volume_Å3_per_atom": 26.37, "density_g_per_cm3": 3.86, "formation_energy_eV_per_atom": -1.561, "band_gap_eV": 4.79, "least_direct_gap_eV": 4.79, "magnetic_order": "none"}, "structure": {"cell": {"a": 3.798, "c": 6.334}, "sites": [["Mg", "1a", 0, 0, 0], ["Br", "2d", "1/3", "2/3", 0.2358]], "relaxed_in": "OFR2", "starting_structure": "a calculated one from the Materials Project", "before_relaxation": {"space_group": "P-3m1", "cell": {"a": 3.857, "c": 6.402}, "sites": [["Mg", "1a", 0, 0, 0], ["Br", "2d", "1/3", "2/3", 0.2335]]}}, "measured": ["Measured at an unlisted temperature: a = 3.810 Å and c = 6.260 Å (Wyckoff, Crystal Structures, volume 1, 1963; COD 9009107). The relaxed volume is 0.6% larger. Only the cell is compared, since that entry's coordinates are uncertain."], "notes_on_the_results": {"notes": ["Relaxed MgBr₂: space group P-3m1, 3 atoms in the primitive cell, 26.37 Å³ per atom, 3.86 g/cm³", "Neighbours: Mg has 6 Br at 2.65 Å [MgBr₆ octahedron]. Br has 3 Mg at 2.65 Å. The shortest Mg–Mg distance is 3.80 Å.", "The strongest bonds, judged by their lengths, form layers, and the shortest contact between those is Br–Br at 4.00 Å.", "Formation energy: −1.561 eV per atom, from hcp Mg (space group P6_3/mmc) and solid Br₂ (space group Cmce).", "Magnetism: no moments survive from a start with parallel spins.", "Band gap (OFR2): 4.79 eV, direct, at Γ."]}, "run_times": {"this_calculation": ["VASP, OFR2 single point (3 atoms, 75 k-points, spin-polarised, light settings): 30 s on 4 vCPUs (Intel Xeon).", "The learned potential PET-OMat, finite-difference Hessian to precondition DFT's relaxation, 2 runs (3 atoms): 11 to 12 s each on 4 vCPUs (AMD EPYC).", "VASP, OFR2 relaxation, 2 runs (3 atoms): 2.4 min (288 k-points, 3 steps) and 2.8 min (75 k-points, 5 steps) on 4 vCPUs (Intel Xeon).", "VASP, OFR2 single point with band energies (3 atoms, 144 k-points, bands at 129 k-points): 96 s on 4 vCPUs (AMD EPYC).", "Together these used 31 vCPU-minutes."]}}